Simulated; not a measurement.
{"formula": "Pd3Pt3Sn2", "space_group": "Pmmm", "property": "Mössbauer parameters", "of": {"nucleus": "119Sn"}, "method": {"name": "r²SCAN", "program": "dft", "known_error": "In our tests its isomer shifts missed 27 measured ones by 0.12 mm/s on average, and its splittings were typically a quarter off, and too large for tin(II)."}, "notes": ["The parameters are for atoms at rest. Velocities are for the γ ray of 23.87 keV. The splitting has the sign of eQVzz, for the excited level's tabulated quadrupole moment Q of −132 mb (Stone, IAEA, INDC(NDS)-0833, 2021).", "The isomer shift is against CaSnO₃ or SnO₂, from the density at the nucleus by a straight line that is fitted to the measured shifts of 27 sites. How well it ranks similar crystals hasn't been tested.", "Spin–orbit coupling is left out, which can move the gradients at and beside Pt and Sn. In our tests it moved some heavy elements' by next to nothing, and Bi's in Bi₂Se₃ by over half."], "values": {"sites": {"Sn": {"isomer_shift_mm_per_s": 1.57, "quadrupole_splitting_mm_per_s": -0.03, "Vzz_1e21_V_per_m2": 0.34, "asymmetry": 0.03, "Vzz_axis": "along b"}}}, "structure": {"cell": {"a": 4.006, "b": 4.027, "c": 8.004}, "sites": [["Pd", "1a", 0, 0, 0], ["Pd", "2s", 0.5, 0, 0.2498], ["Pt", "1c", 0, 0, 0.5], ["Pt", "1f", 0.5, 0.5, 0], ["Pt", "1h", 0.5, 0.5, 0.5], ["Sn", "2r", 0, 0.5, 0.2483]], "relaxed_in": "r²SCAN", "starting_structure": "a calculated one from the Materials Project"}, "ground_state": {"method": "r²SCAN", "program": "dft", "energy_above_hull_meV_per_atom": 0, "magnetic_order": "none"}, "notes_on_the_results": {"notes": ["By Löwdin's projections, Sn's valence shell holds 1.44 s and 2.51 p electrons, of which the p orbital along the axis of Vzz holds 0.84 electrons, and the two across it 0.84 each on average. These counts move charge from anions to cations, so they compare only between sites with like neighbours, and to about 0.03 electron. In our tests an imbalance of under 0.2 electron followed the gradient poorly. In a few test crystals an s electron was worth about +3.6 mm/s of shift, and a p electron −0.4."]}, "run_times": {"this_property": ["r²SCAN single point with electric field gradients, 2 runs (8 atoms): 14 s (1,452 k-points) and 31 s (3,072 k-points) on 16 vCPUs (AMD EPYC).", "r²SCAN single point (8 atoms, 648 k-points): 41 s on 4 vCPUs (AMD EPYC).", "Together these used 15 vCPU-minutes."]}}